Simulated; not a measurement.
{"formula": "TaSBr", "space_group": "F-43m", "property": "refractive index and optical absorption", "method": {"name": "r²SCAN by independent particles, moved to HSE06's gap, without excitons, local fields, phonons or spin–orbit coupling", "program": "dft", "known_error": "We have no test on magnets, and in our tests on 54 other crystals with direct gaps over 1.2 eV, it missed the refractive index measured below the gap by 3% on average."}, "notes": ["In a magnet one shift for all transitions is crude, and those within an ion's own shell, which colour many such crystals, are missing. Its magnetic order, with its orbitals, has less symmetry than the given structure, and so adds to any difference between polarisations. Domains, or warmth, would average that part out.", "Spin–orbit coupling, which is left out, may change the gap and this spectrum.", "The onsets share the error of HSE06's gap. In our one test on a magnet of a 4d or 5d metal HSE06's gap was about 2 eV wider than the measured one, and in 44 magnetic insulators of 3d metals it missed by 0.7 eV on average.", "The remaining notes are on the crystal's structure and ground state.", "The magnetic orders were compared without spin–orbit coupling, which is strong on Ta, and can change which is lowest.", "r²SCAN can choose the wrong magnetic order, or give one to a crystal that really has none."], "caution": "Some of these results are doubtful; see the notes after them.", "structure": {"cell": {"a": 10.283}, "sites": [["Ta", "16e", 0.0998, 0.0998, 0.0998], ["S", "16e", 0.8701, 0.8701, 0.8701], ["Br", "16e", 0.371, 0.371, 0.371]], "relaxed_in": "r²SCAN", "starting_structure": "a calculated one, made by putting other elements into a structure from the Materials Project or the Crystallography Open Database and relaxing it with the learned potential PET-OMat"}, "values": {"refractive_index_at_long_wavelengths": 2.84, "electronic_permittivity": 8.09, "refractive_index_at_589_nm": 3.11, "abbe_number": null, "onset_of_direct_absorption_at_1_per_μm_eV": 1.26, "onset_above_band_gap_eV": 0.45, "onset_of_direct_absorption_at_10_per_μm_eV": 1.6, "direct_absorption_at_589_nm_per_μm": 7.9, "efficiency_of_an_ideal_solar_cell_0.5_μm_thick_by_direct_absorption_percent": 17.8}, "ground_state": {"method": "r²SCAN", "program": "dft", "energy_above_hull_meV_per_atom": 32, "magnetic_order": "ferromagnetic", "kind_of_order_is_decided_in_this_method": false}, "notes_on_the_results": {"notes": ["Every transition is moved up by 0.49 eV, which makes the least direct gap 1.21 eV, as in HSE06. The band gap in HSE06 is 0.81 eV, and without a phonon or the flip of a spin nothing is absorbed between the two.", "The transition across r²SCAN's least direct gap, at L, is weak: its Kane energy 2|p|²/m is 0.06 eV, as a mean over polarisations. That is summed over the 2 transitions within about 0.03 eV of the lowest. The first transition at that point whose mean Kane energy is 1 eV or more lies 2.07 eV higher.", "Some polarisation reaches 1 per μm at 1.24 eV, and at 1.40 eV all of them do, a spread of 0.16 eV.", "Up to 8 eV, the mean ε₂, smoothed by 0.1 eV, has 6 peaks, of which the lowest in energy and the most prominent are 2.6 at 1.7 eV, 4.6 at 2.3 eV, 7.8 at 4.9 eV and 10 at 7.5 eV.", "Light of 589 nm lies above the direct gap, so the index there is the real part of a complex one, which we haven't tested and which can change fast with the wavelength. The mean index doesn't rise from 656 nm to 486, where it is 2.79 and 2.70, so it has no Abbe number.", "Sunlight (AM1.5G) offers 53.7 mA/cm² above the band gap of 0.81 eV, of which a film 500 nm thick on a mirror, with no reflection at its front, absorbs 37.3 by direct transitions. With only the radiative loss of a perfect absorber with that gap, a film's efficiency would be 17.8%.", "The order of its spins splits polarisations that the given structure makes alike, so the spread of the onsets is unsure, and the birefringence may owe something to that order.", "The remaining notes are on the crystal's structure and ground state.", "The magnetic order is undecided, since the lowest states are too close to rank with confidence.", "A distortion to a lower symmetry strains the crystal by up to 1.9% and shifts atoms by up to 0.09 Å, which is averaged out in the structure that is given.", "Without a U, the gap in r²SCAN of a compound with moments on an open d shell can be several times too narrow."]}, "run_times": {"this_property": ["HSE06 single point with band energies (12 atoms, 3×3×3 k-mesh, bands at 3 k-points, spin-polarised): 38 s on 16 vCPUs (AMD EPYC).", "PBEsol+U single point (12 atoms, 2×2×2 k-mesh, spin-polarised): 4 s on 4 vCPUs (AMD EPYC 9R45).", "HSE06 single point (12 atoms, 3×3×3 k-mesh, spin-polarised): 57 s on 16 vCPUs (AMD EPYC).", "r²SCAN single point with independent-particle optics (12 atoms, 5×5×5 k-mesh, 124 bands, k·p interpolation between the k-points, spin-polarised): 2.9 min on 4 vCPUs (Intel Xeon).", "r²SCAN single point with independent-particle optics (12 atoms, 5×5×5 k-mesh, 1 k-point for the optics, 38 empty bands, spin-polarised): 2.1 min on 4 vCPUs (Intel Xeon).", "Together these used 46 vCPU-minutes."]}}